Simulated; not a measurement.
{"formula": "MgV2Rh9", "space_group": "P4/mmm", "property": "orbital make-up of the electronic states", "method": {"name": "r²SCAN, with Löwdin's projections of the states", "program": "our DFT code", "known_error": "In our tests on 61 crystals, our DFT code and VASP agreed within 0.05 eV on a centre and 1 point on a share nine times in ten, but another choice of orbitals often changes a share by 10 to 60% of itself, and typically moves a centre by 0.1 eV, or by 0.3 for an early metal's d and 0.7 for a metal's p."}, "notes": ["Our DFT code projects the states on free atoms' orbitals, made orthogonal by Löwdin's method, and our own script averages over energy, so counts and shares are approximate.", "A shell's centre is the mean energy of the middle 80% of its filled states, over all its element's atoms, and its marks are the means around their 10% and 90% points. Its count includes its share of the bonds, so a formally empty shell has one too.", "Energies are from the Fermi level, and states are counted down to −12 eV, or −17 for V 3d. A shell may have gaps between its marks, so its centre is a mean and needn't be a level. Weight in a distant band can pull a mark far out, and the centre too.", "Densities of states are of both spins, and are converged to about 5%, except beside narrow peaks and in dips. Those at the Fermi level are averaged over about 0.1 eV, so beside a steep edge they take in its tail.", "The rest of the states lies in shells that aren't named, such as most elements' outer s, or in no orbital, as between the atoms. Most metals' empty p shells aren't projected on, so their neighbours' counts and shares take in part of that weight."], "structure": {"cell": {"a": 3.796, "c": 11.416}, "sites": [["Mg", "1a", 0, 0, 0], ["V", "2g", 0, 0, 0.3291], ["Rh", "1c", 0.5, 0.5, 0], ["Rh", "2e", 0, 0.5, 0.5], ["Rh", "2h", 0.5, 0.5, 0.3379], ["Rh", "4i", 0, 0.5, 0.1763]], "relaxed_in": "r²SCAN", "starting_structure": "a calculated one from the Alexandria database"}, "values": {"filled_shells": {"V 3d": {"electrons_per_atom": 3.7, "centre_eV": -2.34, "lower_mark_eV": -5.0, "upper_mark_eV": -0.4}, "Rh 4d": {"electrons_per_atom": 8.2, "centre_eV": -2.9, "lower_mark_eV": -5.1, "upper_mark_eV": -0.8}}, "states_at_the_fermi_level_per_eV_per_atom": 0.81, "mean_states_per_eV_per_atom_in_ranges_from_the_fermi_level": {"−1.5 to 0 eV": 1.25, "−0.3 to 0 eV": 1.04, "0 to 0.3 eV": 0.7, "0 to 1.5 eV": 1.02}, "shares_at_the_fermi_level_percent": {"Rh 4d": 66, "V 3d": 18, "the rest": 15}, "states_at_the_fermi_level_per_eV_per_atom_of_its_element": {"V 3d": 0.89, "Rh 4d": 0.72}}, "ground_state": {"method": "r²SCAN", "program": "our DFT code", "energy_above_hull_meV_per_atom": 10, "magnetic_order": "none"}, "notes_on_the_results": {"notes": ["Within 1.5 eV of the Fermi level the density of states, per eV and atom and averaged over about 0.1 eV, is highest (1.62) at −1.00 eV. Within 1.5 eV of the Fermi level it is lowest (0.61) at +0.45 eV."]}, "run_times": {"this_property": ["Our DFT code, r²SCAN single point with density of states (12 atoms, 243 k-points, 1,734-point k-mesh for the density of states): 20 s on 16 vCPUs (AMD EPYC)."]}}